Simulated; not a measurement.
{"film": "amorphous Ga₂O₃", "defect": "one F in place of an O", "series": "F atoms in place of O in amorphous Ga₂O₃, from site to site", "method": "Plane-wave PAW DFT in our DFT code, at the one k-point (¼, ¼, ¼) and at the film's own fixed lattice. r²SCAN found the structures, with the middle of a smooth cutoff at 330 eV in the searches and then at 540 eV. HSE06, DD-PBE0 and HISS are single points at those structures, at 510 eV. DD-PBE0 has 1/ε∞ = 0.307 of exact exchange, by the film's calculated ε∞, and HISS is a double range-separated hybrid. An even number of electrons was relaxed without spin, and then tested for a lower magnetic state in r²SCAN, but not in the hybrids. \"HSE06, relaxed\" is no single point, but has each structure converged again in HSE06. At each charge DFT relaxed starting structures about the site. Where a first round of those gave a form of the wanted sort, with an even number of electrons, a learned potential proposed more. The lowest form of that sort was taken, which needn't be the lowest in the cell. Where hops were searched, it then settled, step by step, into any lower minimum that it reaches with its charge kept, either over less than 0.2 eV or, if that minimum is no hop away, by a way no higher than its lowest hop. The film wasn't annealed about it. At +1 it's the ion F⁻ at the chosen O's site, or within 2.5 Å of it. At −1, r²SCAN searched for a form that traps two further electrons on metals, of which one lies within 4.2 Å of that site or of the ion. Where there is none, or the level (+1/−1) lies over the conduction edge, it's a shallow donor as far as this search shows, and any such trap is at most metastable. Its starts had the ion at or beside its site, so that form and level are for an ion that has had no time to diffuse away. Parting into a neutral vacancy and a distant ion is often lower, and is estimated apart, where both were calculated. That adds the vacancy's formation energy to that of the added ion that is its cell's lowest in r²SCAN, with no interaction or barrier. Charge 0 wasn't searched, since all three traps of one electron that we tested gave it to the band in a larger cell. A formation energy has the Fermi level at the same method's conduction edge, counts F from ½F₂ and O from ½O₂ at rest, and has Kumagai and Oba's correction for a charge's images. A level (q/q′) is the Fermi level at which those charges' lowest forms tie. Unless they say otherwise, levels are counted from the same method's conduction edge in the perfect cell, with its atoms at rest, so a positive one is in the band. The valence edge is that cell's highest filled level, and a level under it means that the holes would rather be in the band. Two charges' forms may lie at different places, and what is calculated from both then includes the energy of that move. The edges are from a 2×2×2 mesh through Γ. Electrons that spread over more than a quarter of the atoms are the band's, and give no value. Atoms' charges and spins, lengths and harmonic wavenumbers are r²SCAN's, the last with all but the defect's own atoms held. A free energy adds the ideal gases, those atoms' modes and an O₂'s spin states, less the chosen O's three modes for each O of the film that those atoms include or replace, and no other change in the film's vibrations or edges. To see whether the glass itself had relaxed, each of r²SCAN's forms was undone and relaxed, which can miss a gain. A form one hop away wasn't, and may include one. It's the end of a hop that was recorded, and others may end lower. In, Ga and Zn count as bonded to O, F or N within 2.65, 2.35 and 2.5 Å, and to Cl within 0.35 more. Two anions are bonded within 2.1 Å, or 2.3 with Cl. A metal's count of O leaves out an added O₂. Its bond to O is broken or made if it passes that length by 0.15 Å on both sides. Coordinates are in Å from the middle of the defect's anions, or from the O that has most of a lone hole, as are a form's distances to the chosen site and to other forms. The film's change leaves out any atom that is added or taken out, with its bonds.", "film's_making": "The film is modelled by 8 cubic, periodic and stoichiometric cells of 180 atoms, with no surface and no hydrogen of their own. A learned potential cooled each from a melt, at 10 K/ps from 1,900 to 700 K, at no pressure. r²SCAN relaxed the cells to zero pressure, though a cube keeps a shear stress of about 1 GPa, and aged them: it put a vacancy (neutral, and +2) or a proton at each O, or a hydride beside each metal atom, relaxed, undid that and relaxed again, and kept any form that was over 0.04 eV lower with no O–O or metal–metal bond. A wider search can still find lower ones. A sputtered or ALD film isn't made so, and its structure may differ.", "known_errors": "At 30 sites of ten such defects in three compositions, r²SCAN's search was repeated with up to twice the starts and other random shakes. Of their 55 forms, 51 kept their energy within 0.05 eV. The other four differed by 0.3 to 0.5 eV (20 to 35% of r²SCAN's mean gap), two each way, so a search can miss a lower form. The two that fell were among the five traps beside F or Cl, so the level (+1/−1) may well be too high, there by 0.15 eV. In cells four times as large, relaxed again in r²SCAN at the lower cutoff and with no new search, 55 formation energies moved by 0.13 eV, and 39 levels by 0.12 (root mean squares; both about 9% of that gap). Those of charged added O, of two holes and of two trapped electrons moved by up to 0.5. At the same structures, 16 r²SCAN levels differed in VASP by 0.04 eV, and 47 formation energies by 0.08 (root mean squares; 3 and 6% of that gap). From each method's conduction edge, 27 two-electron levels of added O, and of N, F or Cl in an O's place, lay on average 0.60 eV higher in r²SCAN than in the RPA with G₀W₀'s edge, and 0.42 higher in HSE06 (20 and 14% of G₀W₀'s gap). DD-PBE0's and HISS's differed from the RPA's by 2 and 4% of it (root mean squares).", "lab_check": "No energy or level of this defect in an amorphous film was compared with a measurement, so those and their trends with composition are unchecked. In crystals, the enthalpies of making ZnF₂ and GaF₃ from their metals' oxides and F₂, with O₂ given off, were compared with measured ones, at 298 K and with r²SCAN's harmonic modes. HSE06's were 2.5% off (0.05 eV for each F; a root mean square), within our bar of 0.2 eV, r²SCAN's and DD-PBE0's 3%, and HISS's 6%. In crystalline In₂O₃ and ZnO, r²SCAN's search found no form that traps further electrons. That agrees with measured films of In₂O₃ and (Mg,Zn)O, in which F is a shallow donor, though most of their F gives no carrier. HSE06's gap of amorphous InGaZnO₄ is 21% under measured ones, and DD-PBE0's and HISS's are 8 to 9% over.", "cell": {"atoms": "Ga72 O108", "side_Å": 12.88, "film's_density_g/cm³": 5.26}, "site": "cell 2, site 154 (Ga3), an O that was chosen at random, apart from its cell's others", "that_O_in_the_perfect_film": {"its_metals_(and_how_many_O_each_has)": "Ga at 1.85 Å (5 O), Ga at 1.85 Å (5 O), Ga at 1.96 Å (5 O)", "Bader_charge_e": -1.33, "electron's_potential_energy_over_the_mean_at_O_eV": 0.39, "atoms_within_3.5_Å_of_it_xyz": "O 0.00 0.00 0.00; Ga -0.33 1.22 -1.35; Ga 0.34 -0.10 1.82; Ga -1.52 -1.25 0.01; O -1.75 -0.36 -1.67; O -0.77 -1.66 1.68; O 0.75 2.66 -0.64; O 1.78 1.17 1.94; O -1.09 0.93 2.51; O 0.68 0.92 -2.96; Ga 1.83 2.61 0.84; O -1.39 -2.83 -1.00; O -1.96 2.22 -1.52; O 1.82 -1.25 2.57"}, "cell's_gap_eV": {"r²SCAN": 2.5, "HSE06": 3.67, "DD-PBE0": 4.98, "HISS": 4.73, "HSE06, relaxed": 3.7}, "calculated_static_permittivity_in_the_correction": 11.1, "charges": [{"charge": "+1", "starting_structures": "22, of which 1 went to another place or bonding", "it_is": "a fluoride ion", "its_anions": [{"atom": "F", "its_metals_(and_how_many_O_each_has)": "Ga at 1.92 Å (4 O), Ga at 1.95 Å (4 O)", "Bader_charge_e": -0.79}], "from_the_chosen_site_Å": 0.45, "film's_change": {"furthest_move": "O by 0.68 Å", "move_over_0.5_Å": "1 O and 1 Ga", "bonds_made": "1 Ga–O"}, "atoms_within_3.5_Å_xyz": "F 0.00 0.00 0.00; Ga -0.07 -0.22 1.91; Ga -0.76 1.15 -1.38; O -2.07 -0.39 -1.45; O 0.28 2.54 -0.57; O -1.32 -1.62 1.59; O 1.35 1.06 2.02; Ga -2.46 -1.31 0.15; Ga 1.40 2.49 0.88; O 0.27 0.79 -2.91; O -1.42 0.87 2.57; O 1.36 -1.36 2.61", "its_own_atoms'_wavenumbers_cm⁻¹": [461, 268, 227], "formation_energy_eV": {"r²SCAN": -0.63, "HSE06": -0.34, "DD-PBE0": 0.19, "HISS": 0.1, "HSE06, relaxed": -0.31}, "of_which_the_images'_correction_in_r²SCAN_eV": 0.13, "to_add_for_a_free_energy_eV": {"against": "1 bar of F₂ and 0.2 bar of O₂", "100 °C": -0.07}}, {"charge": "−1", "starting_structures": "41, of which 9 shared their charge with a band, or had no bond to hold it", "it_is": "a fluoride ion, with two electrons trapped near it", "its_anions": [{"atom": "F", "its_metals_(and_how_many_O_each_has)": "Ga at 1.83 Å (3 O), Ga at 2.27 Å (4 O)", "Bader_charge_e": -0.78}], "trapped_electrons": {"of_the_highest_filled_level": "Ga with 3 O has 25% (and gains 0.75 e), Ga with 4 O has 19% (and gains 0.50 e)", "closest_of_those_metals": "Ga–Ga at 2.51 Å, against 3.49 in the perfect film"}, "from_the_chosen_site_Å": 2.56, "film's_change": {"furthest_move": "Ga by 0.86 Å", "move_over_0.5_Å": "3 Ga and 3 O", "bonds_broken": "2 Ga–O", "bonds_made": "1 Ga–O"}, "atoms_within_3.5_Å_xyz": "F 0.00 0.00 0.00; Ga 1.25 -1.15 -0.68; Ga -0.19 1.05 -2.00; O 1.53 0.10 -2.02; O -1.69 -0.01 -2.15; O -2.47 -1.15 0.86; O -2.55 1.34 0.24; O -0.16 2.67 -1.11; O 2.45 -1.67 0.57; Ga -2.91 -0.41 -0.81; O 0.62 -2.65 -1.50; Ga -1.10 2.93 0.60; O 0.01 -2.99 1.10; Ga -2.91 0.46 1.84; O 3.20 1.40 0.00", "its_own_atoms'_wavenumbers_cm⁻¹": [497, 222, 189], "trapped_electrons'_Kohn–Sham_level_from_the_conduction_edge_eV": {"r²SCAN": -1.62, "HSE06": -2.37, "DD-PBE0": -3.52, "HISS": -3.05, "HSE06, relaxed": -2.39}, "formation_energy_eV": {"r²SCAN": -0.25, "HSE06": -0.49, "DD-PBE0": -0.99, "HISS": -0.75, "HSE06, relaxed": -0.51}, "of_which_the_images'_correction_in_r²SCAN_eV": 0.12, "to_add_for_a_free_energy_eV": {"against": "1 bar of F₂ and 0.2 bar of O₂"}}], "between_the_charges'_forms_in_r²SCAN_Å": {"+1 and −1": 2.5}, "levels_from_the_conduction_edge_eV": {"(+1/−1)": {"r²SCAN": 0.19, "HSE06": -0.08, "DD-PBE0": -0.59, "HISS": -0.42, "HSE06, relaxed": -0.1}}, "stablest_of_these_charges_at_the_conduction_edge,_before_any_hop": {"r²SCAN": "+1", "HSE06": "−1", "DD-PBE0": "−1", "HISS": "−1", "HSE06, relaxed": "−1"}, "those_methods_agree_on_it": false, "formation_energy_of_this_site's_bare_vacancy,_before_any_settling_elsewhere,_by_charge_eV": {"+2": {"r²SCAN": 4.61, "HSE06": 4.98, "DD-PBE0": 6.15, "HISS": 6.18, "HSE06, relaxed": 5.04}, "0": {"r²SCAN": 3.83, "HSE06": 3.64, "DD-PBE0": 3.74, "HISS": 4.0, "HSE06, relaxed": 3.65}}, "energy_of_filling_it_from_½F₂,_with_electrons_at_the_conduction_edge_eV": {"from charge 0 to +1": {"r²SCAN": -4.46, "HSE06": -3.99, "DD-PBE0": -3.55, "HISS": -3.9, "HSE06, relaxed": -3.96}, "from charge +2 to +1": {"r²SCAN": -5.24, "HSE06": -5.32, "DD-PBE0": -5.95, "HISS": -6.08, "HSE06, relaxed": -5.35}}, "if_it_parts_into_that_vacancy_and_a_distant_ion": {"added_ions_compared_in_this_cell": 2, "formation_energy_of_the_lowest_at_−1_eV": {"r²SCAN": -3.96, "HSE06": -4.01, "DD-PBE0": -4.61, "HISS": -4.64, "HSE06, relaxed": -4.03}, "its_sum_with_the_neutral_vacancy's_eV": {"r²SCAN": -0.13, "HSE06": -0.37, "DD-PBE0": -0.87, "HISS": -0.64, "HSE06, relaxed": -0.38}, "that_sum_over_the_searched_form_at_−1_eV": {"r²SCAN": 0.12, "HSE06": 0.13, "DD-PBE0": 0.12, "HISS": 0.11, "HSE06, relaxed": 0.13}, "level_(+1/−1)_with_that_sum,_from_the_conduction_edge_eV": {"r²SCAN": 0.25, "HSE06": -0.01, "DD-PBE0": -0.53, "HISS": -0.37, "HSE06, relaxed": -0.04}}, "notes": ["At charge −1 the ion lies 2.6 Å from its site, so that form may be better seen as an added ion near a neutral vacancy.", "In r²SCAN it's a shallow donor here, unless the ion can leave its site behind, and this form at −1 is at most metastable."], "note_on_the_runs": "A run of rough relaxations has up to four, with the time of all and the steps of the longest.", "run_times": ["rough r²SCAN relaxations of a search, in our DFT code, 27 runs (180 atoms): 173 to 2,936 s each on 4 vCPUs (AMD EPYC, Intel Xeon).", "relaxations with a learned potential, and not DFT (180 atoms): 5 s on one shared H100.", "r²SCAN relaxation and single point, in our DFT code, 5 runs (180 atoms): 197 to 477 s each on 8 vCPUs (AMD EPYC, Intel Xeon).", "single points in HSE06, DD-PBE0, HISS, with the search for lower states, in our DFT code, 2 runs (180 atoms): 49 to 62 s each on one H100.", "HSE06 relaxation and single point, in our DFT code, 2 runs (180 atoms): 26 to 34 s each on one H100.", "r²SCAN force constants by finite differences, in our DFT code, 3 runs (180 atoms): 229 to 306 s each on 8 vCPUs (AMD EPYC).", "the molecule F₂ in each method, with its modes, in our DFT code (2 atoms): 117 s on 8 vCPUs (AMD EPYC).", "the molecule O₂ in each method, in our DFT code (2 atoms): 46 s on one H200.", "rough r²SCAN relaxations of a search, in our DFT code (180 atoms): 33 s on 8 vCPUs (AMD EPYC).", "single points in HSE06, DD-PBE0, HISS, with the search for lower states, in our DFT code (180 atoms): 35 s on one H200.", "HSE06 relaxation and single point, in our DFT code (180 atoms): 20 s on one H200.", "single points in r²SCAN, HSE06, DD-PBE0, HISS, with the search for lower states, in our DFT code (180 atoms): 117 s on one H200.", "single points in HSE06, with the search for lower states, in our DFT code (180 atoms): 35 s on one H200."]}